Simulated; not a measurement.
{"formula": "AgInSe2", "space_group": "I-42d", "property": "point defect", "of": {"defect": "Yb on Ag's site"}, "method": {"name": "HSE06 supercell at one k-point, with the atoms held where r²SCAN+rVV10 left them after a search in PBEsol, and corrected for its size", "program": "VASP 6.6.1, with our DFT code for the band gap and the permittivities, and pydefect 0.10.1 for the correction", "known_error": "Levels of a 4f shell weren't checked against measurement, but in r²SCAN Eu's lay 1.1 and 2.9 eV nearer the valence band, in two crystals, than an empirical model of spectra puts them."}, "notes": ["The remaining notes are on the crystal's structure and ground state.", "r²SCAN+rVV10 puts Cu's and Ag's filled d levels too high, so such a compound's gap is typically 0.6 to 1.1 eV too narrow, and can close."], "caution": "Some of these results are doubtful; see the notes after them.", "values": {"stable_charges": null, "transition_levels": null}, "structure": {"cell": {"a": 6.117, "c": 11.803}, "sites": [["Ag", "4a", 0, 0, 0], ["In", "4b", 0, 0, 0.5], ["Se", "8d", 0.2555, 0.25, 0.125]], "relaxed_in": "r²SCAN+rVV10", "starting_structure": "a measured one from the Crystallography Open Database"}, "ground_state": {"method": "r²SCAN+rVV10", "program": "our DFT code", "energy_above_hull_meV_per_atom": 0, "magnetic_order": "none"}, "notes_on_the_results": {"notes": ["Charges from +2 to −1 were calculated, in a supercell of 48 atoms whose images lie 11.3 Å apart. There, at one mean-value k-point, away from Γ, VASP relaxed ten defect structures with PBEsol, and then, with r²SCAN+rVV10, the best at each charge that the defect held. A relaxation stops, often at its first step in the second functional, once it is predicted to gain under 4 meV more in the first or 8 meV in the second, and that gain is counted. One that runs out of steps may have up to 50 meV left. The size correction (after Kumagai and Oba) uses a static permittivity of 10.5 to 11.1 by axis, from our DFT code's perturbation theory with r²SCAN. That functional gives this crystal a direct gap of only 0.41 eV, so the permittivity is a rough one, from a coarse k-mesh that avoids the points of high symmetry.", "VASP then ran HSE06 on three of the defect's structures and on the perfect cell, with the atoms held. Those are the states that were stable in r²SCAN or might become so, and the hybrid hasn't tested any other charge. The valence-band top is the perfect cell's highest level, moved by r²SCAN's step from its k-point to the true top, and the gap of 0.9 eV is HSE06's by our DFT code.", "Its levels in HSE06 aren't settled, since not every run finished soundly.", "Counting from the valence-band top, the study from r²SCAN+rVV10's energies, in the same gap, has (+1/0) not settled.", "These further numbers aren't settled. By HSE06's own states, at +1 and 0, the charge is +1 throughout the gap."]}, "run_times": {"this_property": ["Our DFT code, r²SCAN single point, 2 runs (8 atoms): 8 s (75 k-points) and 14 s (200 k-points) on 4 vCPUs.", "Our DFT code, r²SCAN single point with band energies, 3 runs (8 atoms, 5×5×5 k-mesh): from 10 s (bands at 3 k-points) to 20 s (bands at 70 k-points) on 4 vCPUs (AMD EPYC), summing to 40 s.", "Our DFT code, HSE06 single point, 2 runs (8 atoms, 75 k-points): 35 to 37 s each on 16 vCPUs (AMD EPYC).", "Our DFT code, r²SCAN DFPT permittivity and Born charges with their ground state (8 atoms, 75 k-points): 2.3 min on 16 vCPUs (AMD EPYC).", "Our DFT code, r²SCAN DFPT Γ-point phonons with their ground state (8 atoms, 75 k-points): 11 min on 16 vCPUs (AMD EPYC).", "pydefect, finite-size charge corrections, 11 runs: 2 to 3 s each on 4 vCPUs, summing to 25 s.", "Its runs, timed or not, include those on the perfect crystal, and the semilocal search for the defect's structures."]}}